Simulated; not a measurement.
{"material": "amorphous SiO₂/largely crystalline HfO₂ with an oxide layer of 75% Po and 25% La", "family": "dipole layers between amorphous silica and largely crystalline hafnia", "design": {"dopant": "La", "codopant": "Po", "share": 75}, "added_cations_1e14_per_cm2": {"La": 1.81, "Po": 5.44}, "method": "Learned potentials made this structure. NEP89 quenched the two films, and PET-MAD relaxed them, and then, with every mass set to 25 u, melted the middle of the stack at 5000 K, held it at 3200 K for 4.5 ps, cooled it to 1400 K in 9 ps and then to 100 K, and relaxed it. r²SCAN at 500 eV (PAW, Γ point, dipole correction) then relaxed it for up to 12 steps, towards 0.12 eV/Å. Atoms tagged 0 stayed where the potentials put them, and those tagged 2 moved as one body. The undoped stacks' and crystalline oxides' values were calculated beforehand in the DFT code, with the same PAW files. A threshold shift is the vacuum step of a blank, which is the same stack with a layer of HfO₂, less this stack's.", "check_against_measurements": "This method missed its check: for six elements, differences between mean shifts were 0.32 V off, where 0.25 was allowed and predicting no change gives 0.44. That supports a large change's direction, and not its size. The other quantities are unchecked. No measured shift was compared for Po.", "limits": "There is no silicon channel, gate metal or fixed charge, and the layer was put at the interface by hand. The potentials have no explicit long-range electrostatics. PET-MAD's energies favour large dipoles more than r²SCAN's do, so it probably exaggerates differences between layers. The slab's free faces can set its gap. The melt's height is fixed by an assumed volume for each oxide, which the added thickness mostly repeats.", "note": "This is one small glass. Its step scatters from glass to glass by 0.6 to 1.2 V, depending on the layer, so only the mean of many is a prediction. A state's shares are as the DFT code divides it among the atoms, and another division would give other shares.", "zero_of_the_shifts": "The blank only adds HfO₂ to HfO₂, which should shift nothing, yet its vacuum step lies 0.26 ± 0.05 V from that of the stack with no layer, for an unknown cause. So the zero of these shifts is unsure by about that much, and those from the blank were mostly more negative than the measured ones.", "threshold_shift_of_all_cells_V": {"mean": -0.697, "standard_error": 0.066, "cells": 127, "mean_from_the_stack_with_no_layer": -0.438}, "r2SCAN": {"vacuum_step_hafnia_less_silica_eV": -0.466, "slab_gap_eV": 2.696, "highest_filled_state_shares": {"Si": 0.0, "O": 0.95, "Hf": 0.05, "Po": 0.0, "La": 0.0}, "lowest_empty_state_shares": {"Si": 0.02, "O": 0.46, "Hf": 0.0, "Po": 0.51, "La": 0.01}, "threshold_shift_V": -1.676, "largest_force_left_eV_per_angstrom": 0.422, "dopants": {"La": {"effective_coordination_number": 5.05, "oxygen_bond_angstrom": 2.387, "share_of_its_oxygens_on_Si": 0.83, "share_of_its_oxygens_on_Hf": 0.0}, "Po": {"effective_coordination_number": 3.58, "oxygen_bond_angstrom": 2.074, "share_of_its_oxygens_on_Si": 0.47, "share_of_its_oxygens_on_Hf": 0.21}}, "Si_O_Si_bridges": 39, "oxygens_on_one_Si": 18, "O_O_bonds": 0}, "structure_from_the_learned_potentials": {"cell_angstrom": [10.5, 10.5, 30.0], "elements": "Si Si O O O Si O Si Si O O Si O O Si O O O O O O Si O O Si Si Si Si O O O Si O O O O Si O Si O O O O O Si O O O Si O O Si O Si O O Si O O O Si O Si O O O O O Si O Si O Hf O Hf O O O O O O O O O Hf Hf Hf Hf O O O O O O O Hf Hf Hf O O O O O Hf Hf O O O O Hf O Hf O O O Hf O Hf Hf O Hf O O Hf O O O O Hf Hf Hf O Hf O O O O O Hf O Hf O O O Po O O O Po Po Po O O O O La O O Po O O O O Po O La O", "tags": "11010011101110000100101101000010011000100000001101111100010111110011101111111111112121212122211211222122222122221212212212121221212111212111122211111111111111111111111", "positions_angstrom": [[9.936, 4.538, 15.857], [5.753, 7.556, 9.664], [6.332, 1.3, 5.35], [5.376, 7.1, 14.008], [5.314, 8.679, 8.558], [4.929, 1.329, 6.204], [4.326, 4.031, 12.684], [7.86, 3.606, 10.697], [0.883, 7.093, 17.107], [9.841, 3.925, 7.078], [6.325, 3.547, 11.204], [9.284, 1.072, 11.735], [0.661, 3.714, 11.492], [1.359, 10.039, 5.597], [8.41, 9.022, 7.544], [3.289, 8.158, 5.777], [5.456, 6.79, 6.574], [8.637, 4.778, 11.508], [3.045, 9.826, 7.79], [9.927, 9.384, 7.116], [4.525, 6.634, 10.182], [8.284, 3.799, 7.539], [2.577, 1.943, 10.613], [0.216, 1.041, 10.955], [10.483, 0.13, 6.242], [3.952, 6.508, 17.748], [7.74, 1.018, 6.125], [6.879, 6.454, 7.268], [4.402, 2.863, 6.284], [0.426, 1.409, 7.112], [0.277, 10.348, 18.73], [3.821, 6.833, 6.556], [3.861, 0.31, 5.514], [0.166, 0.992, 15.436], [4.032, 2.588, 19.05], [8.003, 7.577, 6.94], [0.567, 2.962, 7.504], [3.082, 6.84, 8.035], [1.025, 2.415, 10.576], [7.867, 2.301, 7.111], [8.279, 9.181, 9.136], [9.19, 0.723, 5.371], [6.716, 6.516, 8.887], [3.444, 5.372, 5.93], [4.472, 10.071, 8.563], [1.948, 3.514, 6.929], [8.374, 2.099, 10.921], [4.268, 10.486, 10.081], [2.856, 9.693, 6.16], [0.168, 7.509, 18.551], [0.304, 3.563, 14.865], [3.435, 5.805, 9.25], [6.586, 8.256, 10.911], [0.379, 2.006, 14.214], [8.104, 3.951, 9.131], [0.556, 2.949, 9.122], [3.469, 4.04, 6.88], [9.042, 7.559, 11.294], [7.447, 10.14, 6.906], [4.389, 7.59, 18.894], [5.427, 2.932, 12.446], [6.199, 5.007, 14.798], [4.89, 5.935, 15.098], [8.649, 4.928, 14.915], [3.98, 4.497, 8.385], [5.157, 0.792, 7.738], [6.377, 2.558, 13.727], [8.561, 10.108, 11.616], [3.524, 0.806, 11.265], [7.414, 4.981, 6.843], [8.194, 8.792, 10.718], [9.592, 1.61, 13.233], [7.573, 6.338, 20.471], [2.426, 6.734, 17.392], [7.611, 1.215, 20.518], [7.559, 10.239, 19.092], [9.368, 0.033, 20.773], [2.848, 10.108, 12.16], [7.529, 7.751, 18.999], [9.428, 7.844, 20.898], [7.604, 4.975, 18.945], [9.323, 2.583, 20.931], [2.347, 9.54, 24.641], [5.815, 7.83, 21.023], [2.345, 2.856, 23.116], [2.293, 3.784, 19.368], [5.844, 8.104, 23.121], [9.233, 9.11, 19.256], [4.095, 6.701, 22.635], [7.613, 2.493, 18.997], [9.346, 9.536, 24.646], [7.595, 9.223, 22.828], [2.344, 1.479, 24.588], [9.372, 5.325, 20.694], [2.416, 0.138, 20.423], [4.097, 0.19, 24.213], [0.685, 10.219, 16.793], [9.377, 3.83, 19.219], [2.346, 6.73, 24.591], [0.595, 9.223, 22.825], [0.598, 6.702, 22.634], [0.91, 8.384, 16.147], [0.595, 3.973, 22.823], [5.845, 2.856, 23.116], [7.596, 0.189, 24.214], [2.343, 4.288, 24.642], [7.594, 6.703, 22.635], [5.189, 9.808, 17.616], [4.094, 1.452, 22.632], [7.596, 5.439, 24.214], [0.598, 1.451, 22.63], [9.346, 2.855, 23.115], [0.671, 4.998, 18.964], [5.847, 4.284, 24.645], [8.344, 8.025, 14.398], [4.095, 5.44, 24.216], [7.597, 1.451, 22.631], [5.924, 9.03, 19.337], [0.596, 5.439, 24.213], [9.346, 6.726, 24.588], [0.643, 1.075, 20.452], [4.096, 3.974, 22.827], [2.314, 7.705, 20.975], [9.346, 8.105, 23.12], [5.614, 0.069, 20.572], [4.099, 9.226, 22.824], [9.346, 1.475, 24.584], [2.403, 5.225, 20.76], [2.347, 8.106, 23.118], [3.987, 1.262, 20.578], [0.596, 0.19, 24.212], [5.741, 5.293, 20.582], [4.018, 6.48, 20.62], [1.788, 2.093, 13.495], [5.845, 9.534, 24.65], [2.256, 5.316, 10.217], [9.346, 4.286, 24.643], [2.316, 2.622, 21.034], [5.935, 3.737, 19.145], [3.458, 5.307, 15.074], [0.629, 6.49, 20.446], [5.847, 1.474, 24.583], [7.596, 3.974, 22.826], [5.843, 6.725, 24.59], [0.184, 5.721, 10.606], [0.239, 5.875, 16.244], [1.184, 7.793, 10.462], [9.041, 9.465, 16.979], [4.51, 8.905, 13.283], [7.134, 3.322, 15.562], [4.38, 0.402, 16.167], [4.737, 1.473, 12.098], [0.561, 6.252, 12.56], [0.682, 2.512, 19.028], [3.981, 5.124, 18.634], [2.269, 4.448, 13.329], [6.174, 9.9, 15.006], [2.943, 7.562, 12.949], [7.421, 8.606, 16.059], [5.06, 6.642, 16.58], [5.902, 2.603, 20.95], [3.51, 9.458, 14.945], [2.565, 0.319, 17.051], [1.156, 8.381, 12.341], [9.321, 3.739, 17.101], [7.73, 6.261, 13.129], [5.785, 3.456, 17.054]]}, "structure_after_r2SCAN": {"cell_angstrom": [10.5, 10.5, 30.0], "elements": "Si Si O O O Si O Si Si O O Si O O Si O O O O O O Si O O Si Si Si Si O O O Si O O O O Si O Si O O O O O Si O O O Si O O Si O Si O O Si O O O Si O Si O O O O O Si O Si O Hf O Hf O O O O O O O O O Hf Hf Hf Hf O O O O O O O Hf Hf Hf O O O O O Hf Hf O O O O Hf O Hf O O O Hf O Hf Hf O Hf O O Hf O O O O Hf Hf Hf O Hf O O O O O Hf O Hf O O O Po O O O Po Po Po O O O O La O O Po O O O O Po O La O", "tags": "11010011101110000100101101000010011000100000001101111100010111110011101111111111112121212122211211222122222122221212212212121221212111212111122211111111111111111111111", "positions_angstrom": [[9.733, 4.476, 15.821], [5.739, 7.549, 9.66], [6.332, 1.3, 5.35], [5.311, 7.239, 14.14], [5.314, 8.679, 8.558], [4.929, 1.329, 6.204], [4.194, 4.023, 12.612], [7.821, 3.638, 10.701], [0.693, 7.0, 17.088], [9.841, 3.925, 7.078], [6.281, 3.628, 11.214], [9.204, 1.09, 11.743], [0.617, 3.745, 11.491], [1.359, 10.039, 5.597], [8.41, 9.022, 7.544], [3.289, 8.158, 5.777], [5.456, 6.79, 6.574], [8.61, 4.802, 11.499], [3.045, 9.826, 7.79], [9.927, 9.384, 7.116], [4.515, 6.625, 10.178], [8.284, 3.799, 7.539], [2.522, 1.952, 10.603], [0.148, 1.08, 10.988], [10.483, 0.13, 6.242], [3.73, 6.319, 17.736], [7.74, 1.018, 6.125], [6.879, 6.454, 7.268], [4.402, 2.863, 6.284], [0.426, 1.409, 7.112], [0.066, 10.118, 18.76], [3.821, 6.833, 6.556], [3.861, 0.31, 5.514], [0.012, 0.932, 15.452], [3.781, 2.318, 18.963], [8.003, 7.577, 6.94], [0.567, 2.962, 7.504], [3.082, 6.84, 8.035], [0.976, 2.436, 10.589], [7.867, 2.301, 7.111], [8.279, 9.181, 9.136], [9.19, 0.723, 5.371], [6.716, 6.516, 8.887], [3.444, 5.372, 5.93], [4.472, 10.071, 8.563], [1.948, 3.514, 6.929], [8.284, 2.115, 10.938], [4.221, 10.47, 10.073], [2.856, 9.693, 6.16], [-0.055, 7.328, 18.523], [0.189, 3.499, 14.914], [3.421, 5.802, 9.247], [6.564, 8.255, 10.906], [0.25, 1.954, 14.255], [8.104, 3.951, 9.131], [0.556, 2.949, 9.122], [3.469, 4.04, 6.88], [9.017, 7.56, 11.293], [7.447, 10.14, 6.906], [4.123, 7.376, 18.912], [5.337, 2.96, 12.402], [6.071, 5.032, 14.797], [4.781, 5.984, 15.108], [8.528, 4.852, 14.796], [3.98, 4.497, 8.385], [5.157, 0.792, 7.738], [6.229, 2.568, 13.711], [8.512, 10.115, 11.608], [3.47, 0.814, 11.235], [7.414, 4.981, 6.843], [8.17, 8.79, 10.718], [9.472, 1.606, 13.252], [7.306, 6.114, 20.434], [2.223, 6.581, 17.335], [7.349, 0.993, 20.48], [7.301, 10.014, 19.059], [9.103, -0.196, 20.76], [2.794, 10.144, 12.154], [7.288, 7.53, 18.958], [9.172, 7.599, 20.865], [7.331, 4.756, 18.902], [9.06, 2.349, 20.881], [2.083, 9.284, 24.611], [5.582, 7.582, 20.99], [2.081, 2.599, 23.085], [2.032, 3.539, 19.306], [5.58, 7.848, 23.091], [8.99, 8.9, 19.257], [3.831, 6.445, 22.605], [7.354, 2.266, 18.934], [9.082, 9.28, 24.616], [7.33, 8.967, 22.798], [2.08, 1.223, 24.558], [9.107, 5.087, 20.644], [2.155, -0.097, 20.432], [3.833, -0.066, 24.183], [0.445, 10.129, 16.827], [9.116, 3.619, 19.184], [2.081, 6.474, 24.56], [0.331, 8.967, 22.795], [0.334, 6.446, 22.604], [0.763, 8.318, 16.158], [0.331, 3.717, 22.792], [5.581, 2.6, 23.085], [7.332, -0.067, 24.184], [2.079, 4.032, 24.612], [7.33, 6.447, 22.605], [4.883, 9.625, 17.618], [3.83, 1.196, 22.601], [7.332, 5.183, 24.184], [0.334, 1.195, 22.6], [9.081, 2.599, 23.085], [0.423, 4.78, 18.924], [5.582, 4.028, 24.614], [8.196, 8.056, 14.348], [3.831, 5.183, 24.186], [7.332, 1.195, 22.601], [5.673, 8.794, 19.324], [0.332, 5.183, 24.183], [9.082, 6.47, 24.558], [0.384, 0.857, 20.44], [3.832, 3.718, 22.797], [2.045, 7.45, 20.935], [9.081, 7.849, 23.089], [5.346, -0.17, 20.541], [3.834, 8.97, 22.794], [9.081, 1.219, 24.554], [2.162, 4.969, 20.703], [2.082, 7.85, 23.088], [3.722, 1.02, 20.554], [0.332, -0.066, 24.181], [5.465, 5.048, 20.525], [3.749, 6.236, 20.61], [1.665, 2.03, 13.537], [5.581, 9.277, 24.619], [2.2, 5.342, 10.163], [9.082, 4.03, 24.612], [2.056, 2.391, 20.977], [5.673, 3.508, 19.106], [3.345, 5.374, 15.01], [0.376, 6.255, 20.421], [5.582, 1.218, 24.552], [7.332, 3.718, 22.795], [5.578, 6.469, 24.56], [0.189, 5.784, 10.662], [0.026, 5.816, 16.201], [1.194, 7.835, 10.502], [8.85, 9.402, 16.959], [4.475, 9.028, 13.379], [6.94, 3.29, 15.532], [4.148, 0.426, 16.351], [4.705, 1.484, 12.029], [0.587, 6.278, 12.575], [0.414, 2.282, 18.969], [3.727, 4.893, 18.541], [2.156, 4.367, 13.391], [6.119, 10.04, 15.078], [2.972, 7.648, 12.95], [7.259, 8.6, 16.006], [4.913, 6.531, 16.65], [5.636, 2.368, 20.894], [3.414, 9.582, 14.953], [2.324, 0.296, 17.095], [1.19, 8.412, 12.372], [9.055, 3.672, 17.032], [7.644, 6.255, 13.114], [5.532, 3.221, 16.956]]}, "run_times": ["melt and quench of 2 cells with the learned potential PET-MAD, 64 runs (167 atoms): 2,121 to 5,614 s each on 4 vCPUs (AMD EPYC, Intel Xeon).", "r²SCAN relaxation, 128 runs (167 atoms): 525 to 2,650 s each on 16 vCPUs (AMD EPYC, Intel Xeon).", "HSE06 single point, 4 runs (167 atoms): 605 to 1,013 s each on 16 vCPUs (AMD EPYC)."]}